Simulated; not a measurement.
{"series": "A molecule breaks one of a surface atom's bonds (the proton's relay: none; the surface: amorphous Si₃N₄ with 4.3 NH₂ and 4.3 NH per nm²; the site: 1; the bond: to *N (a back bond); the atom's end groups: F; the atom's bonds to the solid: 3)", "what_changes": "the etchant", "about": "These values are gathered from the members' own records, and the series may have further members that aren't given here. A pair of members is compared in the methods that have both. The methods disagree on it if two put it in opposite orders, each by more than any stated margin, and it's otherwise too close to tell if one is within that margin. Signs are counted likewise. A percentage is null where the mean size is within the margin. Agreement between methods doesn't show that they're right.", "quantities": [{"quantity": "the barrier from the lowest earlier minimum on the surface to the saddle, in eV", "methods_and_checks": ["Plane-wave PAW DFT on slabs in VASP 6.6.1, with no zero-point terms. A learned potential proposed the structures, r²SCAN+rVV10 converged them, and any other method is a single point on those. Where 17 saddles from the same search were set against experiments, mostly for small molecules on silicon and metals, r²SCAN+rVV10's energy from the gas was off by 0.38 eV on average (70% of their mean size), and too low in 16. Against seven measured activation energies of eliminations from silanes, halodisilanes and germanes in the gas, r²SCAN+rVV10 with zero-point terms was off by 0.18 eV on average (8%), and missed our mark on the changes between like reactions (0.28 eV off, or about 100% of their mean size). On those molecules ωB97M-V (7%) and CCSD(T) (5%) met our marks. The highest step of one atom's removal didn't predict the measured activation energies of eight whole etches of Si and SiO₂, and missed our mark. Three of those, all by halogens or their atoms, had a stage for which no path to a stable product was found, and the other five were off by 0.8 eV on average (about 80%). These checks, and any counts of repeated searches, are from calculations in our DFT code, another code. The quickest 26 of 28 steps that were searched afresh in both codes had the same sort of outcome, though in one a search found only a part of the path. Their r²SCAN+rVV10 barriers and other energies differed by a mean 0.018 eV (under 2%), and by at most 0.05 eV but for two reaction energies (0.13 and 0.28 eV), whose searches probably found different products. The other 2 weren't compared. RPBE has no dispersion term, so can put a state that dispersion binds, as it does a large adsorbed molecule, far too high. The methods' agreement is therefore also counted without it."], "members": [{"member": "HCl", "note": "Its own record lists a doubt. In its adsorbed complex a proton is shared or has passed to a base.", "r²SCAN+rVV10": 1.65, "HSE06-D3(BJ)": 1.69, "rev-vdW-DF2": 1.53, "RPBE": 1.41}, {"member": "HF", "note": "Its own record lists a doubt.", "r²SCAN+rVV10": 1.18, "HSE06-D3(BJ)": 1.33, "rev-vdW-DF2": 1.15, "RPBE": 1.35}], "agreement": {"margin": 0.03, "all methods but RPBE": {"on_each_member's_sign": {"agree": 2, "disagree": 0}, "on_each_pair's_order": {"agree": 1, "disagree": 0}}, "all methods": {"on_each_member's_sign": {"agree": 2, "disagree": 0}, "on_each_pair's_order": {"agree": 1, "disagree": 0}}, "HSE06-D3(BJ) against r²SCAN+rVV10": {"on_each_member's_sign": {"agree": 2, "disagree": 0}, "on_each_pair's_order": {"agree": 1, "disagree": 0}, "mean_difference": 0.095, "mean_absolute_difference_as_percent_of_the_mean_size": 6.7, "mean_absolute_difference_in_changes_between_members_as_percent_of_their_mean_size": 23.4}, "rev-vdW-DF2 against r²SCAN+rVV10": {"on_each_member's_sign": {"agree": 2, "disagree": 0}, "on_each_pair's_order": {"agree": 1, "disagree": 0}, "mean_difference": -0.075, "mean_absolute_difference_as_percent_of_the_mean_size": 5.3, "mean_absolute_difference_in_changes_between_members_as_percent_of_their_mean_size": 19.1}, "RPBE against r²SCAN+rVV10": {"on_each_member's_sign": {"agree": 2, "disagree": 0}, "on_each_pair's_order": {"agree": 1, "disagree": 0}, "mean_difference": -0.035, "mean_absolute_difference_as_percent_of_the_mean_size": 14.5, "mean_absolute_difference_in_changes_between_members_as_percent_of_their_mean_size": 87.2}}}, {"quantity": "the largest rise on the whole way from the reactants to the products, any desorption included, in eV", "methods_and_checks": ["Plane-wave PAW DFT on slabs in VASP 6.6.1, with no zero-point terms. A learned potential proposed the structures, r²SCAN+rVV10 converged them, and any other method is a single point on those. Where 17 saddles from the same search were set against experiments, mostly for small molecules on silicon and metals, r²SCAN+rVV10's energy from the gas was off by 0.38 eV on average (70% of their mean size), and too low in 16. Against seven measured activation energies of eliminations from silanes, halodisilanes and germanes in the gas, r²SCAN+rVV10 with zero-point terms was off by 0.18 eV on average (8%), and missed our mark on the changes between like reactions (0.28 eV off, or about 100% of their mean size). On those molecules ωB97M-V (7%) and CCSD(T) (5%) met our marks. The highest step of one atom's removal didn't predict the measured activation energies of eight whole etches of Si and SiO₂, and missed our mark. Three of those, all by halogens or their atoms, had a stage for which no path to a stable product was found, and the other five were off by 0.8 eV on average (about 80%). These checks, and any counts of repeated searches, are from calculations in our DFT code, another code. The quickest 26 of 28 steps that were searched afresh in both codes had the same sort of outcome, though in one a search found only a part of the path. Their r²SCAN+rVV10 barriers and other energies differed by a mean 0.018 eV (under 2%), and by at most 0.05 eV but for two reaction energies (0.13 and 0.28 eV), whose searches probably found different products. The other 2 weren't compared. RPBE has no dispersion term, so can put a state that dispersion binds, as it does a large adsorbed molecule, far too high. The methods' agreement is therefore also counted without it."], "members": [{"member": "HCl", "note": "Its own record lists a doubt. In its adsorbed complex a proton is shared or has passed to a base.", "r²SCAN+rVV10": 1.65, "HSE06-D3(BJ)": 1.69, "rev-vdW-DF2": 1.53, "RPBE": 1.41}, {"member": "HF", "note": "Its own record lists a doubt.", "r²SCAN+rVV10": 1.18, "HSE06-D3(BJ)": 1.33, "rev-vdW-DF2": 1.15, "RPBE": 1.35}], "agreement": {"margin": 0.03, "all methods but RPBE": {"on_each_member's_sign": {"agree": 2, "disagree": 0}, "on_each_pair's_order": {"agree": 1, "disagree": 0}}, "all methods": {"on_each_member's_sign": {"agree": 2, "disagree": 0}, "on_each_pair's_order": {"agree": 1, "disagree": 0}}, "HSE06-D3(BJ) against r²SCAN+rVV10": {"on_each_member's_sign": {"agree": 2, "disagree": 0}, "on_each_pair's_order": {"agree": 1, "disagree": 0}, "mean_difference": 0.095, "mean_absolute_difference_as_percent_of_the_mean_size": 6.7, "mean_absolute_difference_in_changes_between_members_as_percent_of_their_mean_size": 23.4}, "rev-vdW-DF2 against r²SCAN+rVV10": {"on_each_member's_sign": {"agree": 2, "disagree": 0}, "on_each_pair's_order": {"agree": 1, "disagree": 0}, "mean_difference": -0.075, "mean_absolute_difference_as_percent_of_the_mean_size": 5.3, "mean_absolute_difference_in_changes_between_members_as_percent_of_their_mean_size": 19.1}, "RPBE against r²SCAN+rVV10": {"on_each_member's_sign": {"agree": 2, "disagree": 0}, "on_each_pair's_order": {"agree": 1, "disagree": 0}, "mean_difference": -0.035, "mean_absolute_difference_as_percent_of_the_mean_size": 14.5, "mean_absolute_difference_in_changes_between_members_as_percent_of_their_mean_size": 87.2}}}, {"quantity": "the saddle's energy from the gas, in eV", "methods_and_checks": ["Plane-wave PAW DFT on slabs in VASP 6.6.1, with no zero-point terms. A learned potential proposed the structures, r²SCAN+rVV10 converged them, and any other method is a single point on those. Where 17 saddles from the same search were set against experiments, mostly for small molecules on silicon and metals, r²SCAN+rVV10's energy from the gas was off by 0.38 eV on average (70% of their mean size), and too low in 16. Against seven measured activation energies of eliminations from silanes, halodisilanes and germanes in the gas, r²SCAN+rVV10 with zero-point terms was off by 0.18 eV on average (8%), and missed our mark on the changes between like reactions (0.28 eV off, or about 100% of their mean size). On those molecules ωB97M-V (7%) and CCSD(T) (5%) met our marks. The highest step of one atom's removal didn't predict the measured activation energies of eight whole etches of Si and SiO₂, and missed our mark. Three of those, all by halogens or their atoms, had a stage for which no path to a stable product was found, and the other five were off by 0.8 eV on average (about 80%). These checks, and any counts of repeated searches, are from calculations in our DFT code, another code. The quickest 26 of 28 steps that were searched afresh in both codes had the same sort of outcome, though in one a search found only a part of the path. Their r²SCAN+rVV10 barriers and other energies differed by a mean 0.018 eV (under 2%), and by at most 0.05 eV but for two reaction energies (0.13 and 0.28 eV), whose searches probably found different products. The other 2 weren't compared. RPBE has no dispersion term, so can put a state that dispersion binds, as it does a large adsorbed molecule, far too high. The methods' agreement is therefore also counted without it."], "members": [{"member": "HCl", "note": "Its own record lists a doubt. In its adsorbed complex a proton is shared or has passed to a base.", "r²SCAN+rVV10": 0.53, "HSE06-D3(BJ)": 0.55, "rev-vdW-DF2": 0.49, "RPBE": 0.97}, {"member": "HF", "note": "Its own record lists a doubt.", "r²SCAN+rVV10": 0.38, "HSE06-D3(BJ)": 0.57, "rev-vdW-DF2": 0.41, "RPBE": 0.92}], "agreement": {"margin": 0.03, "all methods but RPBE": {"on_each_member's_sign": {"agree": 2, "disagree": 0}, "on_each_pair's_order": {"agree": 0, "disagree": 0, "too_close_to_tell": 1}}, "all methods": {"on_each_member's_sign": {"agree": 2, "disagree": 0}, "on_each_pair's_order": {"agree": 0, "disagree": 0, "too_close_to_tell": 1}}, "HSE06-D3(BJ) against r²SCAN+rVV10": {"on_each_member's_sign": {"agree": 2, "disagree": 0}, "on_each_pair's_order": {"agree": 0, "disagree": 0, "too_close_to_tell": 1}, "mean_difference": 0.105, "mean_absolute_difference_as_percent_of_the_mean_size": 23.1, "mean_absolute_difference_in_changes_between_members_as_percent_of_their_mean_size": 113.3}, "rev-vdW-DF2 against r²SCAN+rVV10": {"on_each_member's_sign": {"agree": 2, "disagree": 0}, "on_each_pair's_order": {"agree": 1, "disagree": 0}, "mean_difference": -0.005, "mean_absolute_difference_as_percent_of_the_mean_size": 7.7, "mean_absolute_difference_in_changes_between_members_as_percent_of_their_mean_size": 46.7}, "RPBE against r²SCAN+rVV10": {"on_each_member's_sign": {"agree": 2, "disagree": 0}, "on_each_pair's_order": {"agree": 1, "disagree": 0}, "mean_difference": 0.49, "mean_absolute_difference_as_percent_of_the_mean_size": 107.7, "mean_absolute_difference_in_changes_between_members_as_percent_of_their_mean_size": 66.7}}}, {"quantity": "the adsorption energy, in eV", "methods_and_checks": ["Plane-wave PAW DFT on slabs in VASP 6.6.1, with no zero-point terms. A learned potential proposed the structures, r²SCAN+rVV10 converged them, and any other method is a single point on those. Where 17 saddles from the same search were set against experiments, mostly for small molecules on silicon and metals, r²SCAN+rVV10's energy from the gas was off by 0.38 eV on average (70% of their mean size), and too low in 16. Against seven measured activation energies of eliminations from silanes, halodisilanes and germanes in the gas, r²SCAN+rVV10 with zero-point terms was off by 0.18 eV on average (8%), and missed our mark on the changes between like reactions (0.28 eV off, or about 100% of their mean size). On those molecules ωB97M-V (7%) and CCSD(T) (5%) met our marks. The highest step of one atom's removal didn't predict the measured activation energies of eight whole etches of Si and SiO₂, and missed our mark. Three of those, all by halogens or their atoms, had a stage for which no path to a stable product was found, and the other five were off by 0.8 eV on average (about 80%). These checks, and any counts of repeated searches, are from calculations in our DFT code, another code. The quickest 26 of 28 steps that were searched afresh in both codes had the same sort of outcome, though in one a search found only a part of the path. Their r²SCAN+rVV10 barriers and other energies differed by a mean 0.018 eV (under 2%), and by at most 0.05 eV but for two reaction energies (0.13 and 0.28 eV), whose searches probably found different products. The other 2 weren't compared. RPBE has no dispersion term, so can put a state that dispersion binds, as it does a large adsorbed molecule, far too high. The methods' agreement is therefore also counted without it."], "members": [{"member": "HCl", "note": "Its own record lists a doubt. In its adsorbed complex a proton is shared or has passed to a base.", "r²SCAN+rVV10": -1.13, "HSE06-D3(BJ)": -1.14, "rev-vdW-DF2": -1.04, "RPBE": -0.44}, {"member": "HF", "note": "Its own record lists a doubt.", "r²SCAN+rVV10": -0.8, "HSE06-D3(BJ)": -0.76, "rev-vdW-DF2": -0.75, "RPBE": -0.43}], "agreement": {"margin": 0.03, "all methods but RPBE": {"on_each_member's_sign": {"agree": 2, "disagree": 0}, "on_each_pair's_order": {"agree": 1, "disagree": 0}}, "all methods": {"on_each_member's_sign": {"agree": 2, "disagree": 0}, "on_each_pair's_order": {"agree": 0, "disagree": 0, "too_close_to_tell": 1}}, "HSE06-D3(BJ) against r²SCAN+rVV10": {"on_each_member's_sign": {"agree": 2, "disagree": 0}, "on_each_pair's_order": {"agree": 1, "disagree": 0}, "mean_difference": 0.015, "mean_absolute_difference_as_percent_of_the_mean_size": 2.6, "mean_absolute_difference_in_changes_between_members_as_percent_of_their_mean_size": 15.2}, "rev-vdW-DF2 against r²SCAN+rVV10": {"on_each_member's_sign": {"agree": 2, "disagree": 0}, "on_each_pair's_order": {"agree": 1, "disagree": 0}, "mean_difference": 0.07, "mean_absolute_difference_as_percent_of_the_mean_size": 7.3, "mean_absolute_difference_in_changes_between_members_as_percent_of_their_mean_size": 12.1}, "RPBE against r²SCAN+rVV10": {"on_each_member's_sign": {"agree": 2, "disagree": 0}, "on_each_pair's_order": {"agree": 0, "disagree": 0, "too_close_to_tell": 1}, "mean_difference": 0.53, "mean_absolute_difference_as_percent_of_the_mean_size": 54.9, "mean_absolute_difference_in_changes_between_members_as_percent_of_their_mean_size": 97.0}}}, {"quantity": "the reaction energy, in eV", "methods_and_checks": ["Plane-wave PAW DFT on slabs in VASP 6.6.1, with no zero-point terms. A learned potential proposed the structures, r²SCAN+rVV10 converged them, and any other method is a single point on those. Where 17 saddles from the same search were set against experiments, mostly for small molecules on silicon and metals, r²SCAN+rVV10's energy from the gas was off by 0.38 eV on average (70% of their mean size), and too low in 16. Against seven measured activation energies of eliminations from silanes, halodisilanes and germanes in the gas, r²SCAN+rVV10 with zero-point terms was off by 0.18 eV on average (8%), and missed our mark on the changes between like reactions (0.28 eV off, or about 100% of their mean size). On those molecules ωB97M-V (7%) and CCSD(T) (5%) met our marks. The highest step of one atom's removal didn't predict the measured activation energies of eight whole etches of Si and SiO₂, and missed our mark. Three of those, all by halogens or their atoms, had a stage for which no path to a stable product was found, and the other five were off by 0.8 eV on average (about 80%). These checks, and any counts of repeated searches, are from calculations in our DFT code, another code. The quickest 26 of 28 steps that were searched afresh in both codes had the same sort of outcome, though in one a search found only a part of the path. Their r²SCAN+rVV10 barriers and other energies differed by a mean 0.018 eV (under 2%), and by at most 0.05 eV but for two reaction energies (0.13 and 0.28 eV), whose searches probably found different products. The other 2 weren't compared. RPBE has no dispersion term, so can put a state that dispersion binds, as it does a large adsorbed molecule, far too high. The methods' agreement is therefore also counted without it."], "members": [{"member": "HCl", "note": "Its own record lists a doubt. In its adsorbed complex a proton is shared or has passed to a base. It's to the lowest product found, which is at another bond or site than the path.", "r²SCAN+rVV10": -1.42, "HSE06-D3(BJ)": -1.4, "rev-vdW-DF2": -1.26, "RPBE": -0.83}, {"member": "HF", "note": "Its own record lists a doubt.", "r²SCAN+rVV10": -2.08, "HSE06-D3(BJ)": -1.93, "rev-vdW-DF2": -1.83, "RPBE": -1.57}], "agreement": {"margin": 0.03, "all methods but RPBE": {"on_each_member's_sign": {"agree": 2, "disagree": 0}, "on_each_pair's_order": {"agree": 1, "disagree": 0}}, "all methods": {"on_each_member's_sign": {"agree": 2, "disagree": 0}, "on_each_pair's_order": {"agree": 1, "disagree": 0}}, "HSE06-D3(BJ) against r²SCAN+rVV10": {"on_each_member's_sign": {"agree": 2, "disagree": 0}, "on_each_pair's_order": {"agree": 1, "disagree": 0}, "mean_difference": 0.085, "mean_absolute_difference_as_percent_of_the_mean_size": 4.9, "mean_absolute_difference_in_changes_between_members_as_percent_of_their_mean_size": 19.7}, "rev-vdW-DF2 against r²SCAN+rVV10": {"on_each_member's_sign": {"agree": 2, "disagree": 0}, "on_each_pair's_order": {"agree": 1, "disagree": 0}, "mean_difference": 0.205, "mean_absolute_difference_as_percent_of_the_mean_size": 11.7, "mean_absolute_difference_in_changes_between_members_as_percent_of_their_mean_size": 13.6}, "RPBE against r²SCAN+rVV10": {"on_each_member's_sign": {"agree": 2, "disagree": 0}, "on_each_pair's_order": {"agree": 1, "disagree": 0}, "mean_difference": 0.55, "mean_absolute_difference_as_percent_of_the_mean_size": 31.4, "mean_absolute_difference_in_changes_between_members_as_percent_of_their_mean_size": 12.1}}}]}